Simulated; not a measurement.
{"title": "On HfF₄(100), one Hf atom takes 1 en", "sort": "ligand addition", "process": "A model of a step in thermal atomic layer etching. Materials and reagents are varied systematically, so this pair needn't be a known or workable etch.", "surface": "HfF₄(100). The reacting atom is one of the top Hf atoms, chosen for its low coordination. It starts with 6 F as neighbours, of which 1 F is terminal.", "notation": "Each energy is that of its equation's right side less the left, so it's negative where energy is released. What isn't in square brackets is a gas. en is ethylenediamine.", "series": [{"series": "On fluorides and fluorinated surfaces, a metal atom takes 1 en", "what_changes": "the surface", "here": "HfF₄(100)"}, {"series": "On HfF₄(100), one Hf atom takes 1 of a neutral base", "what_changes": "the ligand", "here": "en"}], "method": {"slab": "The slab was cut from the crystal, at r²SCAN+rVV10's lattice, as a stoichiometric and nonpolar one whose ending the learned potential PET-MAD chose. Both its sides were relaxed in r²SCAN+rVV10 before its lowest atoms were held. For this record DFT relaxed all but the 54 held atoms of the slab's 160 (Hf₃₂F₁₂₈), in a periodic cell of 12.51 by 12.51 Å at 104° (1.52 nm²) that is 32.5 Å high.", "dft": "Plane-wave PAW DFT in our DFT code, with a cutoff of 570 eV (around which the plane waves fade out), the Γ point alone, Gaussian smearing of 0.02 eV and a dipole correction. Each gas is one molecule in a box, at the same cutoff. Structures were converged on r²SCAN+rVV10's own forces, to 0.03 eV/Å unless a doubt says otherwise, by our optimiser, in which a learned potential only chooses the next point. Each energy is then a single point with a search for lower electronic states, magnetic ones included. The values in HSE06-D3(BJ), rev-vdW-DF2, RPBE and ωB97M-V are such single points on r²SCAN+rVV10's structures, and not those methods' own minima or saddles. RPBE has no dispersion term, so can put a state that dispersion binds, as it does a large adsorbed molecule, far too high.", "search": "Each changed surface was searched with the potential PET-MAD-S 1.6, learned from r²SCAN without spin, with D3(BJ) added, in 144 to 480 relaxations from random starts, short hot dynamics, ligands placed anew and hops of anions. Only forms in which every ligand is whole and bonded to the reacting atom, and no other metal atom has moved by over 1.6 Å, were counted. Those counts include a deeper search, from new starts and with more moves of anions, for the surface without its Hf atom and 4 F. The vacancy was also searched without the limit on moves, which gained 0.1 eV at most. Molecules' shapes and spins were searched with the learned potential OrbMol-v2. DFT relaxed the lowest one or few of each, and its own lowest is given. A lower form may exist.", "crystal": "The bulk crystal is HfF₄ in the space group C2/c, relaxed in r²SCAN+rVV10, with a 3×3×4 mesh of k-points."}, "known_errors": ["This sort of step hasn't been checked against measurements on surfaces.", "A search with twice the effort and another seed led DFT to a form of one of the changed surfaces over 0.1 eV lower in 11 of 46 repeated cases (by up to 1.33 eV). Those repeats were made without any deeper search. On halides, slabs with 1.5 to 2.1 times the atoms changed 12 cases' energies by 0.076 eV on average (2.1% of their mean size), and by at most 0.22. VASP, on the same structures and where it found the same total moments, changed 26 cases' energies by 0.035 eV on average (1.3% of their mean size), and by at most 0.18. A finer k-mesh changed 24 cases' energies by 0.007 eV on average (0.2% of their mean size), and by at most 0.08.", "With two or more ligands on the atom, one search alone can miss a far lower form. ", "Molecules and crystals passed our check of the changes between like cases, against measured or tabulated enthalpies, which include the vibrations that these energies lack. r²SCAN+rVV10's mean errors, with their shares of the enthalpies' mean size, were 0.17 eV (5%) for 19 sublimations of halides, 0.10 eV (9%) for 13 gaseous dimers and adducts, 0.31 eV (33%) for 9 gas reactions that each exchange two to four F for Cl (half of it from InF₃ alone) and 0.33 eV (35%) for 4 reactions that form gaseous acetylacetonates. In the first two groups its values mostly lie above the enthalpies. On r²SCAN+rVV10's structures the four shares were 4, 8, 50 and 52% in HSE06-D3(BJ); 11, 10, 39 and 46% in rev-vdW-DF2; 43, 42, 41 and 53% in RPBE; 4, 5, 35 and 24% in ωB97M-V.", "Energies are electronic ones, extrapolated to no smearing, with no zero-point, thermal or entropy terms and no spin–orbit coupling. They hold for this slab and coverage, and the slab's size wasn't varied for this case.", "These are differences between minima. No barrier was calculated, nor any decomposition of the ligands, and each gas is the one written molecule, though some would condense or form larger ones."], "values": [{"quantity": "energy to take up the last ligand", "definition": "[the starting surface] + en → [the surface with 1 en on its Hf atom]", "eV": {"r²SCAN+rVV10": -2.99, "HSE06-D3(BJ)": -2.79, "rev-vdW-DF2": -2.61, "RPBE": -1.26, "ωB97M-V": -2.98}, "agreement": "The 4 methods with dispersion agree on the sign, and span 0.38 eV, or 13% of r²SCAN+rVV10's value. RPBE, without dispersion, has the same sign as r²SCAN+rVV10."}, {"quantity": "energy for the atom to leave with its ligands", "definition": "[the surface with 1 en on its Hf atom] → [the surface without its Hf atom and 4 F] + HfF₄(en)", "eV": {"r²SCAN+rVV10": 4.61, "HSE06-D3(BJ)": 4.15, "rev-vdW-DF2": 3.51, "RPBE": 0.86, "ωB97M-V": 4.64}, "agreement": "The 4 methods with dispersion agree on the sign, and span 1.13 eV, or 25% of r²SCAN+rVV10's value. RPBE, without dispersion, has the same sign as r²SCAN+rVV10."}, {"quantity": "energy for the atom to leave as its plain halide", "definition": "[the starting surface] → [the surface without its Hf atom and 4 F] + HfF₄", "eV": {"r²SCAN+rVV10": 3.65, "HSE06-D3(BJ)": 3.23, "rev-vdW-DF2": 2.69, "RPBE": 0.81, "ωB97M-V": 3.69}, "agreement": "The 4 methods with dispersion agree on the sign, and span 1.00 eV, or 27% of r²SCAN+rVV10's value. RPBE, without dispersion, has the same sign as r²SCAN+rVV10."}, {"quantity": "energy of the whole removal from this site", "definition": "[the starting surface] + en → [the surface without its Hf atom and 4 F] + HfF₄(en)", "eV": {"r²SCAN+rVV10": 1.62, "HSE06-D3(BJ)": 1.35, "rev-vdW-DF2": 0.91, "RPBE": -0.39, "ωB97M-V": 1.65}, "agreement": "The 4 methods with dispersion agree on the sign, and span 0.74 eV, or 46% of r²SCAN+rVV10's value. RPBE, without dispersion, has the opposite sign to r²SCAN+rVV10."}, {"quantity": "energy of the whole removal from the bulk crystal", "definition": "[one Hf atom's share of the bulk crystal] + en → HfF₄(en)", "eV": {"r²SCAN+rVV10": 0.7, "HSE06-D3(BJ)": 0.51, "rev-vdW-DF2": 0.19, "RPBE": -0.71, "ωB97M-V": 0.74}, "agreement": "The 4 methods with dispersion agree on the sign, and span 0.55 eV, or 79% of r²SCAN+rVV10's value. RPBE, without dispersion, has the opposite sign to r²SCAN+rVV10."}], "states": {"about": "All of these are r²SCAN+rVV10's, unless a key names another method. An atom's number is its place in the cell, and a bonded neighbour is any atom within about 1.3 times the sum of the covalent radii. A slab's gap and edges are those of the whole thin slab at its k-points, surface states and underside included, so they aren't the material's own. Where a molecule has no bound empty level, its LUMO is a state of its box. The dipole is the whole cell's, and is positive where its positive end is on top. Numbers differ from state to state. Positions are those of the reacting atom, its ligands and their bonded neighbours, or of the atoms around a vacancy, with the vacuum along +z.", "each": [{"state": "the starting surface", "formula": "Hf₃₂F₁₂₈", "bonded_neighbours_Å": {"Hf30": "F148 1.87, F128 2.01, F134 2.02, F117 2.02, F139 2.04, F109 2.11"}, "bonds_that_tie_it_to_the_surface_Å": {"Hf30": [2.01, 2.02, 2.02, 2.04, 2.11]}, "bader_charges_e": {"Hf30": 2.91}, "gap_eV": {"r²SCAN+rVV10": 6.05, "HSE06-D3(BJ)": 7.61}, "band_edges_from_the_vacuum_eV": {"r²SCAN+rVV10": {"highest_filled": -10.83, "lowest_empty": -4.78}, "HSE06-D3(BJ)": {"highest_filled": -11.99, "lowest_empty": -4.38}}, "dipole_e_Å": 0.0, "positions_Å": "Hf30 4.20 6.51 17.83; F109 5.38 6.00 16.17; F117 4.10 4.52 18.15; F128 5.95 7.34 18.35; F134 3.69 8.34 17.14; F139 2.76 6.08 16.46; F148 3.32 6.80 19.46"}, {"state": "the surface with 1 en on its Hf atom", "formula": "Hf₃₂C₂H₈N₂F₁₂₈", "other_starts_relaxed_by_dft_lie_higher_by_eV": [0.06, 0.09], "bonded_neighbours_Å": {"Hf30": "F148 1.92, F128 2.11, F134 2.11, F109 2.12, F117 2.12, F139 2.19, N164 2.31, N161 2.36"}, "bonds_that_tie_it_to_the_surface_Å": {"Hf30": [2.11, 2.11, 2.12, 2.12, 2.19]}, "ligands'_bonds_to_metal_atoms_Å": ["en: N161–Hf30 2.36, N164–Hf30 2.31"], "rise_from_its_starting_place_Å": 0.12, "bader_charges_e": {"Hf30": 2.86, "N161": -1.12, "N164": -1.15, "sum over the ligands": 0.28}, "gap_eV": {"r²SCAN+rVV10": 5.14, "HSE06-D3(BJ)": 6.38}, "band_edges_from_the_vacuum_eV": {"r²SCAN+rVV10": {"highest_filled": -8.72, "lowest_empty": -3.58}, "HSE06-D3(BJ)": {"highest_filled": -9.54, "lowest_empty": -3.15}}, "dipole_e_Å": 1.02, "positions_Å": "Hf30 4.29 6.51 17.95; F109 5.41 6.00 16.23; F117 3.83 4.45 18.11; F128 5.76 8.01 17.76; F134 3.41 8.28 17.20; F139 2.85 6.00 16.38; F148 5.70 5.76 19.01; N161 4.31 7.86 19.89; C162 3.16 7.72 20.82; C163 2.46 6.42 20.51; N164 2.26 6.38 19.05; H165 4.43 8.83 19.63; H166 5.17 7.56 20.33; H167 3.48 7.77 21.86; H168 2.48 8.56 20.63; H169 1.51 6.34 21.05; H170 3.07 5.56 20.79; H171 1.78 5.51 18.80; H172 1.65 7.15 18.78"}, {"state": "en", "formula": "C₂H₈N₂", "other_starts_relaxed_by_dft_lie_higher_by_eV": [0.15], "bader_charges_e": {"N4": -1.04}}, {"state": "the surface without its Hf atom and 4 F", "formula": "Hf₃₁F₁₂₄", "other_starts_relaxed_by_dft_lie_higher_by_eV": [0.05, 0.13, 0.31], "bonded_neighbours_Å": {"F136": "Hf30 1.91", "F115": "Hf24 1.88", "Hf21": "F126 1.88, F138 1.89, F108 2.01, F109 2.11, F125 2.13, F112 2.14", "Hf24": "F115 1.88, F140 1.89, F141 2.03, F116 2.07, F121 2.11, F130 2.13", "Hf29": "F143 1.86, F129 2.03, F123 2.05, F128 2.06, F127 2.06, F137 2.08", "Hf22": "F52 2.02, F50 2.03, F112 2.04, F53 2.04, F45 2.08, F118 2.08, F111 2.09", "F126": "Hf21 1.88", "Hf25": "F139 1.88, F131 1.91, F122 2.13, F141 2.14, F117 2.15, F114 2.16, F108 2.20"}, "gap_eV": {"r²SCAN+rVV10": 5.8, "HSE06-D3(BJ)": 7.39}, "dipole_e_Å": -0.1, "positions_Å": "Hf21 -1.84 -3.47 17.81; Hf22 -2.16 -6.42 15.01; Hf24 2.93 2.53 17.92; Hf25 -0.41 0.39 17.89; Hf29 2.57 10.26 16.90; F115 2.97 4.06 19.01; F126 -1.27 -4.56 19.22; F136 2.88 6.15 16.21"}, {"state": "HfF₄(en)", "formula": "HfC₂H₈N₂F₄", "bonded_neighbours_Å": {"Hf1": "F5 1.92, F4 1.92, F3 1.96, F2 1.96, N9 2.39, N6 2.39"}, "bader_charges_e": {"Hf1": 2.79, "F2": -0.76, "F3": -0.76, "F4": -0.73, "F5": -0.73, "N6": -1.1, "N9": -1.1}, "homo_lumo_gap_eV": {"r²SCAN+rVV10": 7.3, "HSE06-D3(BJ)": 7.85}, "positions_Å": "Hf1 8.58 7.13 8.36; F2 9.87 8.35 9.19; F3 6.93 6.88 7.34; F4 8.15 6.06 9.89; F5 9.79 6.17 7.22; N6 7.17 8.85 9.23; C7 6.86 9.85 8.19; C8 8.12 10.18 7.42; N9 8.65 8.95 6.80; H10 6.32 8.45 9.60; H11 7.67 9.28 10.00; H12 6.42 10.76 8.60; H13 6.12 9.40 7.52; H14 8.88 10.55 8.10; H15 7.91 10.96 6.68; H16 8.09 8.67 6.01; H17 9.60 9.09 6.48"}, {"state": "HfF₄", "formula": "HfF₄", "bonded_neighbours_Å": {"Hf1": "F5 1.89, F2 1.89, F4 1.89, F3 1.89"}, "bader_charges_e": {"Hf1": 2.78, "F5": -0.69}}]}, "run_times": ["r²SCAN+rVV10 relaxation in our DFT code, with the learned potential PET-MAD choosing the steps, 12 runs (155 to 172 atoms): 59 to 223 s each on 16 vCPUs (AMD EPYC).", "r²SCAN+rVV10 single point in our DFT code, with a search for lower electronic states, 12 runs (155 to 172 atoms): 144 to 571 s each on 16 vCPUs (AMD EPYC, AMD EPYC 9755, Intel Xeon).", "search for low forms with the learned potential PET-MAD and D3(BJ), 3 runs (155 to 172 atoms): 1,870 to 5,680 s each on 16 vCPUs (AMD EPYC, Intel Xeon).", "search for low forms with the learned potential PET-MAD and D3(BJ), 3 runs (155 to 160 atoms): 2,916 to 3,122 s each on 32 vCPUs (AMD EPYC).", "rev-vdW-DF2 single point in our DFT code, with a search for lower electronic states, 4 runs (155 to 172 atoms): 68 to 116 s each on 16 vCPUs (AMD EPYC).", "RPBE single point in our DFT code, with a search for lower electronic states, 4 runs (155 to 172 atoms): 55 to 152 s each on 16 vCPUs (AMD EPYC, Intel Xeon).", "HSE06-D3(BJ) single point in our DFT code, with a search for lower electronic states, 2 runs (155 to 160 atoms): 26 to 29 s each on one H200.", "ωB97M-V single point in our DFT code, with a search for lower electronic states, 2 runs (155 to 160 atoms): 72 to 75 s each on one H200.", "HSE06-D3(BJ) single point in our DFT code, with a search for lower electronic states (172 atoms): 1,620 s on 16 vCPUs (Intel Xeon).", "a run of our DFT code that needed more memory (172 atoms): 1,333 s on 16 vCPUs (AMD EPYC).", "ωB97M-V single point in our DFT code, with a search for lower electronic states (172 atoms): 1,633 s on 32 vCPUs (AMD EPYC).", "search for a molecule's low forms with the learned potential OrbMol-v2, 3 runs (5 to 17 atoms): 16 to 41 s each on 8 vCPUs (AMD EPYC, Intel Xeon).", "r²SCAN+rVV10 relaxation of a molecule in our DFT code, with the learned potential OrbMol-v2 choosing the steps, 4 runs (5 to 17 atoms): 18 to 57 s each on 16 vCPUs (AMD EPYC, Intel Xeon).", "r²SCAN+rVV10 single point of a molecule in our DFT code, with a search for lower electronic states, 4 runs (5 to 17 atoms): 40 to 93 s each on 8 vCPUs (AMD EPYC, AMD EPYC 9755).", "rev-vdW-DF2 single point of a molecule in our DFT code, with a search for lower electronic states, 3 runs (5 to 17 atoms): 22 to 222 s each on 8 vCPUs (AMD EPYC, Intel Xeon).", "RPBE single point of a molecule in our DFT code, with a search for lower electronic states, 3 runs (5 to 17 atoms): 11 to 38 s each on 8 vCPUs (AMD EPYC).", "HSE06-D3(BJ) single point of a molecule in our DFT code, with a search for lower electronic states (12 atoms): 32 s on 8 vCPUs (AMD EPYC).", "ωB97M-V single point of a molecule in our DFT code, with a search for lower electronic states (12 atoms): 86 s on 8 vCPUs (AMD EPYC).", "HSE06-D3(BJ) single point in our DFT code, with a search for lower electronic states (155 atoms): 26 s on one H100.", "ωB97M-V single point in our DFT code, with a search for lower electronic states (155 atoms): 77 s on one H100.", "HSE06-D3(BJ) single point of a molecule in our DFT code, with a search for lower electronic states (17 atoms): 95 s on 16 vCPUs (Intel Xeon).", "ωB97M-V single point of a molecule in our DFT code, with a search for lower electronic states (17 atoms): 272 s on 16 vCPUs (Intel Xeon).", "HSE06-D3(BJ) single point of a molecule in our DFT code, with a search for lower electronic states (5 atoms): 11 s on one H200.", "ωB97M-V single point of a molecule in our DFT code, with a search for lower electronic states (5 atoms): 17 s on one H100.", "r²SCAN+rVV10 single point of the bulk crystal in our DFT code, with a search for lower electronic states (30 atoms): 32 s on 16 vCPUs (AMD EPYC).", "rev-vdW-DF2 single point of the bulk crystal in our DFT code, with a search for lower electronic states (30 atoms): 13 s on 16 vCPUs (AMD EPYC).", "RPBE single point of the bulk crystal in our DFT code, with a search for lower electronic states (30 atoms): 12 s on 16 vCPUs (AMD EPYC).", "HSE06-D3(BJ) single point of the bulk crystal in our DFT code, with a search for lower electronic states (30 atoms): 26 s on one H200.", "ωB97M-V single point of the bulk crystal in our DFT code, with a search for lower electronic states (30 atoms): 43 s on one H200."]}